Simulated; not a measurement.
{"formula": "BaSrZn2O2Se2", "space_group": "P3m1", "property": "Bader charges", "method": {"name": "r²SCAN, with Bader's analysis of the density", "program": "our DFT code", "known_error": "In our tests on over 100 crystals, our DFT code's and VASP's mean charges of an element differed by 0.01 e in the median, and by about 0.3 e at most, in perchlorates, where our DFT code's match a calculation with all the electrons."}, "notes": ["A Bader charge is not an oxidation state: in a salt it's usually smaller, and in an alloy it also counts how the atoms share the space.", "Our own script averages the atoms' charges, and gives any maximum of the density on a bond between two like atoms of a non-metal or metalloid to those atoms.", "The remaining notes are on the crystal's structure and ground state.", "The gap in r²SCAN is typically 20 to 30% too narrow, by our tests."], "values": {"mean_charges_e": {"Ba": 1.5, "Sr": 1.58, "Zn": 0.93, "O": -1.4, "Se": -1.08}, "mean_basin_volumes_Å3": {"Ba": 26.0, "Sr": 18.6, "Zn": 14.1, "O": 17.7, "Se": 33.2}}, "structure": {"cell": {"a": 4.091, "c": 12.048}, "sites": [["Ba", "1a", 0, 0, 0], ["Sr", "1b", "1/3", "2/3", 0.4996], ["Zn", "1c", "2/3", "1/3", 0.2891], ["Zn", "1c", "2/3", "1/3", 0.7716], ["O", "1c", "2/3", "1/3", 0.4456], ["O", "1c", "2/3", "1/3", 0.9285], ["Se", "1a", 0, 0, 0.6974], ["Se", "1b", "1/3", "2/3", 0.2145]], "relaxed_in": "r²SCAN", "starting_structure": "a calculated one from the Open Quantum Materials Database"}, "ground_state": {"method": "r²SCAN", "program": "our DFT code", "energy_above_hull_meV_per_atom": 24, "magnetic_order": "none"}, "run_times": {"this_property": ["Our DFT code, r²SCAN single point with Bader charges (8 atoms, 225 k-points): 16 s on 4 vCPUs (AMD EPYC)."]}}